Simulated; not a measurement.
{"formula": "Tl2YUS4", "space_group": "P2/m", "property": "electric field gradients and quadrupole couplings", "method": {"name": "r²SCAN+rVV10", "program": "dft", "known_error": "In our tests on 74 crystals, none a known magnet or with a U, 83 quadrupole couplings lay typically 10% from the measured ones, but small ones can be far off, and in four salts with nearly degenerate d orbitals Fe's Mössbauer splittings were mostly 1.6 to 3 times too large."}, "notes": ["The gradients are for atoms at rest. Vzz is the tensor's principal value of largest size. A coupling is the size of eQVzz/h, for the isotope's tabulated quadrupole moment Q (Stone, IAEA, INDC(NDS)-0833, 2021). A site's number counts its element's sites in the structure's order.", "Spin–orbit coupling is left out, which can move the gradients at and beside Tl and U. In our tests it moved some heavy elements' by next to nothing, and Bi's in Bi₂Se₃ by over half.", "We haven't compared a gradient at Tl1 and Tl2 with measurement, so the known error doesn't cover it.", "The gradients are those of the magnetic state, whose order, uneven filling of the orbitals or slight distortion can give a site a gradient or an asymmetry that the structure's symmetry forbids. Where it makes a site's atoms differ, the largest is given. An NQR line leaves out the hyperfine field of that order, which would split it.", "The remaining notes are on the crystal's structure and ground state.", "A partly filled 5f shell has several states in r²SCAN, and a calculation can end in one that is up to 0.1 eV per atom above the lowest, with another gap and another ranking of the magnetic orders.", "The ground state's moments on uranium are the spins alone, without the orbital moments that spin–orbit coupling brings. The real moments on uranium, and their order, may be quite different, or they may vanish.", "r²SCAN puts the filled 5f levels of uranium too high and the empty ones too low, so the real gap may be much wider than r²SCAN's.", "With spin–orbit coupling a gap in r²SCAN+rVV10 is usually too narrow, so it needn't be nearer the real one than the gap without.", "r²SCAN+rVV10 can choose the wrong magnetic order, or give one to a crystal that really has none."], "caution": "Some of these results are doubtful; see the notes after them.", "structure": {"cell": {"a": 6.994, "b": 4.034, "c": 7.844, "beta": 107.25}, "sites": [["Tl", "1a", 0, 0, 0], ["Tl", "1e", 0.5, 0.5, 0], ["Y", "1f", 0, 0.5, 0.5], ["U", "1g", 0.5, 0, 0.5], ["S", "2m", 0.2294, 0, 0.7005], ["S", "2n", 0.2606, 0.5, 0.2966]], "relaxed_in": "r²SCAN+rVV10", "starting_structure": "a calculated one from the Alexandria database"}, "values": {"sites": {"Tl1": {"Vzz_1e21_V_per_m2": -6.11, "asymmetry": 0.36}, "Tl2": {"Vzz_1e21_V_per_m2": -3.94, "asymmetry": 0.83}, "Y": {"Vzz_1e21_V_per_m2": 1.82, "asymmetry": 0.13}, "U": {"Vzz_1e21_V_per_m2": null}, "S1": {"Vzz_1e21_V_per_m2": -1.39, "asymmetry": 0.75, "Vzz_axis": "at 73° to its shortest bond (to Y)", "isotope": "33S", "quadrupole_coupling_size_MHz": 2.32, "highest_NQR_line_MHz": 1.27}, "S2": {"Vzz_1e21_V_per_m2": 1.61, "asymmetry": 0.68, "Vzz_axis": "along c", "isotope": "33S", "quadrupole_coupling_size_MHz": 2.69, "highest_NQR_line_MHz": 1.45}}}, "ground_state": {"method": "r²SCAN+rVV10", "program": "dft", "energy_above_hull_meV_per_atom": 33, "magnetic_order": "antiferromagnetic"}, "notes_on_the_results": {"notes": ["In 10²¹ V/m², Vzz comes out as +8.52 (asymmetry 0.32) at U. That isn't given as a value, since the f shell may be partly filled, and this calculation can't be relied on for which of its orbitals are filled.", "By Löwdin's projections, S1's p orbital along the axis of Vzz holds 1.57 electrons, and the two across it 1.57 each on average; S2's p orbital along the axis of Vzz holds 1.53 electrons, and the two across it 1.55 each on average. These counts move charge from anions to cations, so they compare only between sites with like neighbours, and to about 0.03 electron. In our tests an imbalance of under 0.2 electron followed the gradient poorly.", "Where the asymmetry is near 1, Vzz's sign and axis say little."]}, "run_times": {"this_property": ["r²SCAN+rVV10 single point with electric field gradients (16 atoms, 100 k-points, spin-polarised): 80 s on 16 vCPUs (Intel Xeon).", "r²SCAN+rVV10 single point (16 atoms, 100 k-points, spin-polarised): 92 s on 16 vCPUs (Intel Xeon).", "Together these used 46 vCPU-minutes."]}}